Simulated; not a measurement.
{"formula": "Ca6NiAs2", "space_group": "P-62m", "property": "relaxed structure and formation energy", "method": {"name": "r²SCAN+rVV10", "program": "dft"}, "notes": ["A learned potential took the relaxation's first steps, and DFT finished it. No distortion of lower symmetry was looked for, except any that an order of spins or orbitals brings, so the crystal may be unstable against one.", "In our tests the cohesive energies of 22 transition metals missed by 0.4 eV per atom on average, and a compound carries its elements' errors in proportion.", "The states at the Fermi level are averaged over about 0.1 eV.", "A label such as Ca1 counts that element's sites, in the structure's order.", "The formation energy is relative to fcc Ca, ferromagnetic fcc Ni and grey As.", "Our list of phases has no other structure of this formula, so none was compared."], "values": {"formation_energy_eV_per_atom": -0.72, "energy_above_hull_meV_per_atom": 86, "cohesive_energy_eV_per_atom": 3.42, "band_gap_eV": 0.0, "states_at_fermi_level_per_eV_per_atom": 0.39, "unenhanced_sommerfeld_coefficient_mJ_per_K2_per_mol_of_atoms": 0.92, "density_g_per_cm3": 3.16, "volume_Å3_per_atom": 26.21, "magnetic_order": "antiferromagnetic", "kind_of_order_is_decided_in_this_method": false, "net_moment_μB_per_formula_unit": 0.0, "dimensions_of_bonding": 3, "is_polar": false, "nearest_neighbours_Å": {"Ca–Ni": 2.96, "Ca–As": 3.0}, "neighbours": {"Ca1": "4 As at 3.23 Å, 1 Ni at 3.27 Å and 6 Ca (2 at 3.42 and 4 at 3.60 Å)", "Ca2": "2 Ni at 2.96 Å, 2 As at 3.00 Å and 8 Ca (2 at 3.42, 2 at 3.45 and 4 at 3.60 Å)", "Ni": "9 Ca (6 at 2.96 and 3 at 3.27 Å) [tricapped trigonal prism]", "As": "9 Ca (3 at 3.00 and 6 at 3.23 Å) [AsCa₉ tricapped trigonal prism]"}, "lowest_mixture_of_other_formulas": [{"formula": "Ca5As3", "space_group": "P6_3/mcm", "share_of_atoms": 0.593, "formation_energy_eV_per_atom": -1.325, "structure_is_from": "the Materials Project"}, {"formula": "Ca3Ni2", "space_group": "C2/m", "share_of_atoms": 0.278, "formation_energy_eV_per_atom": -0.078, "structure_is_from": "our own calculations"}, {"formula": "Ca", "share_of_atoms": 0.13}], "energy_above_that_mixture_meV_per_atom": 86}, "structure": {"cell": {"a": 7.879, "c": 4.387}, "sites": [["Ca", "3f", 0.4146, 0, 0], ["Ca", "3g", 0.7475, 0, 0.5], ["Ni", "1a", 0, 0, 0], ["As", "2d", "1/3", "2/3", 0.5]], "relaxed_in": "r²SCAN+rVV10", "before_relaxation": {"source": "a calculated one from the Alexandria database", "space_group": "P-62m", "cell": {"a": 7.943, "c": 4.446}, "sites": [["Ca", "3f", 0.412, 0, 0], ["Ca", "3g", 0.7475, 0, 0.5], ["Ni", "1a", 0, 0, 0], ["As", "2d", "1/3", "2/3", 0.5]]}}, "notes_on_the_results": {"notes": ["The hull is built from a list of measured and predicted phases of these elements, in the same method. Most of those were relaxed by a learned potential and then loosely by DFT, which in a few left the potential's cell as it was. Unlike the crystal, the competing phases and elements weren't searched for opposed orders of spins that no one atom holds, which could lower some of them.", "Through its 4 As, Ca1 shares edges with 8 Ca, and corners with 16 Ca (Ca–As–Ca 70 to 137°). Through its 2 As, Ca2 shares edges with 2 Ca, and corners with 12 Ca (Ca–As–Ca 70 to 137°). That count leaves out Ni.", "The magnetic order is undecided, since the lowest states are too close to rank with confidence. Each spin is spread over several atoms or lies between them. The spin density's absolute value adds up to 0.96 μB per formula unit, and the moments within atomic spheres, without their signs, to 0.28. The state that counts as parallel spins has a net moment of 0.72 μB per formula unit, though part of that state's own spin density is opposed, so that its absolute value adds up to 1.06. DFT often gives a metal weak moments that the real one lacks, so this one's may not be real."], "on_the_method": {"known_error": "On compounds with a large volume per atom in our tests, it missed measured formation enthalpies by 0.06 eV per atom and volumes by 1.7% on average. Its competing phases and elements may have used any of our builds. Put on one zero, their energies agreed within 0.13 meV per atom in nine of ten, but about one magnetic run in fifty ended in another state."}}, "run_times": {"relaxation_and_ground_state": ["The learned potential PET-OMat, first guess at the structure, which DFT may not use (9 atoms): 13 s on 4 vCPUs (Intel Xeon).", "r²SCAN+rVV10 single point, 6 runs (9 atoms): from 12 s (200 k-points, light settings) to 45 s (54 k-points, spin-polarised) on 4 vCPUs (AMD EPYC), summing to 3.3 min.", "r²SCAN+rVV10 single point, 5 runs (spin-polarised): from 12 s (9 atoms, 360 k-points, light settings) to 27 s (18 atoms, 180 k-points, light settings) on 16 vCPUs (AMD EPYC), summing to 98 s.", "r²SCAN+rVV10 relaxation, 2 runs (9 atoms, spin-polarised): 17 s (225 k-points, 5 steps) and 33 s (539 k-points, 4 steps) on 16 vCPUs (AMD EPYC).", "r²SCAN+rVV10 single point, 8 runs (spin-polarised, light settings): from 23 s (9 atoms, 96 k-points) to 4.9 min (18 atoms, 48 k-points) on 4 vCPUs (Intel Xeon), summing to 17 min.", "r²SCAN+rVV10 single point, 2 runs (18 atoms, 750 k-points, spin-polarised): 4.2 to 6.5 min each on 16 vCPUs (Intel Xeon).", "r²SCAN+rVV10 single point, 3 runs (18 atoms, 264 k-points, spin-polarised): 20 to 78 min each on 4 vCPUs (Intel Xeon), summing to 2.4 h.", "r²SCAN+rVV10 single point with band energies (18 atoms, 264 k-points, bands at 110 k-points, spin-polarised): 2.9 min on 16 vCPUs (Intel Xeon).", "Together these used 15 vCPU-hours."]}}